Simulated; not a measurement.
{"formula": "Al2GeO4F2", "space_group": "Pnma", "property": "phonon spectrum", "method": {"name": "harmonic phonons by finite displacements in r²SCAN", "program": "The DFT code for the forces and phonopy 4.13 for the interpolation, with our own scripts for the force constants and sums", "known_error": "In our tests of r²SCAN on insulators without moments, the highest optical frequency at Γ, without any longitudinal shift, was typically 1.3% from the measured one (91 crystals) and the entropy at 298 K 1.2% (62), with nine in ten within about 6 and 4%, but one soft polar mode was 30% too low."}, "notes": ["The force constants are from frozen waves at 12 distinct wavevectors, on a superlattice that is at least 17 Å across.", "The LO–TO splitting is from Born charges and ε∞ found by perturbation theory with r²SCAN.", "The optical frequencies at Γ are without the shift of the longitudinal modes.", "The sums over the modes are given whether or not the crystal survives to each temperature, and leave out anharmonicity and thermal expansion.", "An instability between the calculated wavevectors could be missed, as could a weak one to a uniform strain.", "The Debye temperature is that of a Debye spectrum with the same mean frequency, and can lie far from the usual one, which rests on the sound waves.", "The dispersion's lines are in the reciprocal axes of the conventional cell, and run from Γ up to the wave that doubles the primitive cell. A point with * is interpolated, which is least sure for the lowest branches, and can make a real mode imaginary. At ζ = 0 the longitudinal modes have their shift for that direction. Only the lowest and the highest modes are listed, and … stands for the rest.", "Wavevectors q are in the reciprocal axes of the conventional cell.", "The remaining notes are on the crystal's structure and ground state.", "The gap in r²SCAN is typically 20 to 30% too narrow, by our tests."], "structure": {"cell": {"a": 8.988, "b": 8.529, "c": 4.758}, "sites": [["Al", "8d", 0.131, 0.082, 0.093], ["Ge", "4c", 0.4399, 0.25, 0.9003], ["O", "4c", 0.0345, 0.25, 0.2786], ["O", "4c", 0.2462, 0.25, 0.9563], ["O", "8d", 0.0088, 0.5838, 0.2063], ["F", "8d", 0.249, 0.5534, 0.8959]], "relaxed_in": "r²SCAN", "starting_structure": "a measured one from the Crystallography Open Database"}, "values": {"has_imaginary_modes": false, "highest_frequency_cm-1": 916, "optical_frequencies_at_gamma_cm-1": [139, 145, 157, 159, 166, 168, 170, 174, 177, 199, 205, 220, 223, 223, 225, 230, 240, 241, 255, 257, 260, 264, 265, 268, 279, 284, 289, 289, 293, 295, 311, 312, 316, 318, 322, 336, 346, 347, 349, 355, 363, 369, 372, 392, 393, 409, 410, 412, 416, 424, 433, 434, 446, 446, 455, 457, 465, 465, 467, 479, 483, 483, 498, 508, 508, 522, 523, 540, 546, 548, 553, 559, 561, 566, 567, 570, 577, 579, 582, 584, 595, 607, 638, 640, 648, 652, 668, 684, 686, 729, 731, 737, 739, 742, 808, 837, 842, 845, 868, 873, 875, 876, 879, 879, 885], "highest_longitudinal_frequency_at_gamma_cm-1": 916, "frequencies_at_zone_boundary_cm-1": {"q = (1/2, 0, 0)": [86, 86, 88, 88, 146, 146, 159, 159, 166, 166, 182, 182, 186, 186, 222, 222, 223, 223, 237, 237, 239, 239, 243, 243, 272, 272, 276, 276, 283, 283, 303, 303, 316, 316, 323, 323, 329, 329, 336, 336, 341, 341, 354, 354, 388, 388, 396, 396, 398, 398, 410, 410, 419, 419, 444, 444, 453, 453, 462, 462, 467, 467, 490, 490, 500, 500, 510, 510, 526, 526, 534, 534, 550, 550, 563, 563, 570, 570, 574, 574, 576, 576, 606, 606, 634, 634, 645, 645, 675, 675, 677, 677, 734, 734, 741, 741, 818, 818, 851, 851, 864, 864, 873, 873, 880, 880, 887, 887], "q = (0, 1/2, 0)": [90, 90, 97, 97, 138, 138, 150, 150, 174, 174, 188, 188, 197, 197, 213, 213, 220, 220, 226, 226, 249, 249, 264, 264, 267, 267, 275, 275, 289, 289, 301, 301, 314, 314, 317, 317, 327, 327, 344, 344, 345, 345, 366, 366, 372, 372, 378, 378, 396, 396, 402, 402, 407, 407, 423, 423, 463, 463, 472, 472, 494, 494, 497, 497, 505, 505, 520, 520, 520, 520, 526, 526, 550, 550, 550, 550, 553, 553, 580, 580, 587, 587, 609, 609, 641, 641, 646, 646, 672, 672, 674, 674, 729, 729, 738, 738, 833, 833, 844, 844, 862, 862, 875, 875, 882, 882, 883, 883], "q = (1/2, 1/2, 0)": [112, 112, 112, 112, 145, 145, 145, 145, 175, 175, 175, 175, 200, 200, 200, 200, 216, 216, 216, 216, 257, 257, 257, 257, 272, 272, 272, 272, 300, 300, 300, 300, 312, 312, 312, 312, 336, 336, 336, 336, 358, 358, 358, 358, 375, 375, 375, 375, 391, 391, 391, 391, 428, 428, 428, 428, 469, 469, 469, 469, 489, 489, 489, 489, 502, 502, 502, 502, 529, 529, 529, 529, 552, 552, 552, 552, 568, 568, 568, 568, 602, 602, 602, 602, 644, 644, 644, 644, 668, 668, 668, 668, 736, 736, 736, 736, 842, 842, 842, 842, 865, 865, 865, 865, 882, 882, 882, 882], "q = (1/2, 0, 1/2)": [140, 140, 141, 141, 170, 170, 185, 185, 190, 190, 191, 191, 212, 212, 216, 216, 217, 217, 230, 230, 243, 243, 253, 253, 263, 263, 279, 279, 280, 280, 289, 289, 295, 295, 308, 308, 316, 316, 329, 329, 333, 333, 338, 338, 362, 362, 370, 370, 394, 394, 398, 398, 421, 421, 452, 452, 458, 458, 477, 477, 494, 494, 500, 500, 504, 504, 506, 506, 543, 543, 545, 545, 560, 560, 565, 565, 583, 583, 587, 587, 595, 595, 607, 607, 611, 611, 641, 641, 653, 653, 665, 665, 736, 736, 737, 737, 750, 750, 817, 817, 867, 867, 884, 884, 886, 886, 897, 897], "q = (1/2, 1/2, 1/2)": [147, 147, 147, 147, 171, 171, 171, 171, 191, 191, 191, 191, 209, 209, 209, 209, 240, 240, 240, 240, 246, 246, 246, 246, 268, 268, 268, 268, 286, 286, 286, 286, 314, 314, 314, 314, 323, 323, 323, 323, 342, 342, 342, 342, 354, 354, 354, 354, 382, 382, 382, 382, 420, 420, 420, 420, 466, 466, 466, 466, 510, 510, 510, 510, 525, 525, 525, 525, 542, 542, 542, 542, 554, 554, 554, 554, 588, 588, 588, 588, 596, 596, 596, 596, 624, 624, 624, 624, 662, 662, 662, 662, 736, 736, 736, 736, 780, 780, 780, 780, 883, 883, 883, 883, 888, 888, 888, 888], "q = (0, 0, 1/2)": [149, 149, 163, 163, 172, 172, 174, 174, 177, 177, 197, 197, 207, 207, 218, 218, 223, 223, 233, 233, 245, 245, 249, 249, 258, 258, 268, 268, 276, 276, 287, 287, 291, 291, 294, 294, 319, 319, 333, 333, 348, 348, 349, 349, 366, 366, 369, 369, 387, 387, 414, 414, 434, 434, 447, 447, 452, 452, 460, 460, 465, 465, 495, 495, 509, 509, 528, 528, 552, 552, 553, 553, 557, 557, 574, 574, 577, 577, 578, 578, 599, 599, 604, 604, 615, 615, 632, 632, 660, 660, 669, 669, 728, 728, 737, 737, 745, 745, 828, 828, 868, 868, 881, 881, 887, 887, 897, 897], "q = (0, 1/2, 1/2)": [151, 151, 159, 159, 168, 168, 173, 173, 192, 192, 203, 203, 207, 207, 221, 221, 230, 230, 235, 235, 236, 236, 248, 248, 252, 252, 261, 261, 281, 281, 281, 281, 305, 305, 316, 316, 331, 331, 332, 332, 346, 346, 348, 348, 358, 358, 363, 363, 387, 387, 390, 390, 412, 412, 412, 412, 465, 465, 465, 465, 486, 486, 513, 513, 522, 522, 523, 523, 548, 548, 552, 552, 556, 556, 575, 575, 583, 583, 586, 586, 598, 598, 598, 598, 603, 603, 641, 641, 656, 656, 666, 666, 728, 728, 738, 738, 753, 753, 813, 813, 877, 877, 884, 884, 886, 886, 892, 892]}, "dispersion_cm-1": {"(ζ, 0, 0)": {"ζ = 0": [0, 0, 0, 139, 145, 157, 159, 167, 168, 170, 174, 177, 199, 205, 220, 223, 223, "…", 876, 879, 879, 885, 886], "ζ = 1/4*": [44, 45, 77, 124, 126, 157, 157, 161, 165, 166, 184, 190, 193, 210, 214, "…", 877, 879, 880, 886, 887], "ζ = 1/2": [86, 86, 88, 88, 146, 146, 159, 159, 166, 166, 182, 182, 186, 186, 222, 222, 223, 223, 237, 237, 239, 239, 243, 243, 272, 272, 276, 276, 283, 283, "…", 851, 851, 864, 864, 873, 873, 880, 880, 887, 887]}, "(0, ζ, 0)": {"ζ = 0": [0, 0, 0, 139, 145, 157, 161, 166, 168, 170, 174, 177, 199, 205, 220, 223, 223, "…", 876, 879, 879, 885, 885], "ζ = 1/4*": [46, 50, 77, 131, 133, 144, 155, 164, 170, 171, 185, 190, 196, 201, 213, "…", 876, 880, 880, 884, 884], "ζ = 1/2": [90, 90, 97, 97, 138, 138, 150, 150, 175, 175, 188, 188, 197, 197, 213, 213, 220, 220, 226, 226, 249, 249, 264, 264, 267, 267, 275, 275, 289, 289, "…", 844, 844, 862, 862, 875, 875, 882, 882, 883, 883]}, "(0, 0, ζ)": {"ζ = 0": [0, 0, 0, 139, 145, 157, 159, 166, 170, 170, 174, 177, 199, 205, 220, 223, 224, "…", 876, 879, 879, 885, 916], "ζ = 1/4": [85, 87, 122, 156, 160, 167, 170, 177, 178, 183, 184, 191, 193, 206, 211, "…", 874, 881, 889, 892, 909], "ζ = 1/2": [149, 149, 163, 163, 172, 172, 174, 174, 177, 177, 197, 197, 207, 207, 218, 218, 223, 223, 233, 233, 245, 245, 249, 249, 258, 258, 268, 268, 276, 276, "…", 828, 828, 868, 868, 881, 881, 887, 887, 897, 897]}}, "density_of_states": {"bin_width_cm-1": 50, "percent_of_modes": [0, 1, 3, 8, 9, 9, 9, 8, 5, 7, 8, 10, 5, 4, 4, 1, 2, 7, 0]}, "mean_frequency_cm-1": 453, "mean_frequency_by_element_cm-1": {"Al": 441, "Ge": 318, "O": 541, "F": 357}, "debye_temperature_of_the_mean_frequency_K": 869, "widest_gap_cm-1": 30, "branch_groups": [{"branches": 92, "range_cm-1": [0, 698], "kinetic_energy_percent": {"O": 37, "F": 26, "Al": 25, "Ge": 12}}, {"branches": 16, "range_cm-1": [728, 916], "kinetic_energy_percent": {"O": 87}}], "zero_point_energy_meV_per_atom": 84.2, "vibrational_free_energy_meV_per_atom": {"50 K": 84, "100 K": 84, "200 K": 79, "298 K": 68, "600 K": 2, "1000 K": -138}, "vibrational_entropy_J_per_K_mol_atoms": {"50 K": 0.3, "100 K": 2.0, "200 K": 7.7, "298 K": 13.6, "600 K": 27.5, "1000 K": 39.4}, "isochoric_heat_capacity_J_per_K_mol_atoms": {"50 K": 1.0, "100 K": 4.7, "200 K": 12.2, "298 K": 16.9, "600 K": 22.3, "1000 K": 23.9}, "isochoric_specific_heat_at_298_K_J_per_g_K": 0.665, "mean_on_site_force_constant_N_per_m": {"Al": 350, "Ge": 611, "O": 323, "F": 173}, "rms_displacement_along_one_axis_at_298_K_Å": {"Al": 0.059, "Ge": 0.052, "O": 0.067, "F": 0.081}, "rms_displacement_along_one_axis_at_0_K_Å": {"Al": 0.042, "Ge": 0.032, "O": 0.05, "F": 0.056}, "rms_displacement_by_axis_at_298_K_Å": {"Al": {"a": 0.058, "b": 0.057, "c": 0.061}, "Ge": {"a": 0.052, "b": 0.052, "c": 0.052}, "O": {"a": 0.067, "b": 0.063, "c": 0.07}, "F": {"a": 0.082, "b": 0.08, "c": 0.08}}}, "ground_state": {"method": "r²SCAN", "program": "dft", "energy_above_hull_meV_per_atom": 0, "magnetic_order": "none"}, "notes_on_the_results": {"notes": ["The zone's boundary is listed only where a wave doubles the cell. The softest mode there has 33% of its kinetic energy on Ge, 27% on O, 23% on Al and 16% on F, and moves the atoms mostly along b."]}, "run_times": {"this_property": ["r²SCAN single point (36 atoms, 32 k-points): 22 s on 4 vCPUs (AMD EPYC).", "r²SCAN single point, 132 runs: from 9 s (36 atoms, 32 k-points) to 52 s (72 atoms, 16 k-points) on 16 vCPUs, summing to 50 min.", "r²SCAN single point, 58 runs (144 atoms): from 22 s to 51 s (both of those: 8 k-points) on 16 vCPUs (AMD EPYC), summing to 39 min.", "r²SCAN DFPT permittivity and Born charges with their ground state (36 atoms, 24 k-points, further k-points of its own for the field's response): 22 s on 16 vCPUs (AMD EPYC).", "phonopy, phonon spectrum and thermal properties from given force constants (36 atoms): 18 s on 4 vCPUs (Intel Xeon).", "phonopy, phonon density of states from given force constants (36 atoms): 3 s on 4 vCPUs (Intel Xeon).", "phonopy, phonon dispersion from given force constants (36 atoms): 2 s on 4 vCPUs (Intel Xeon).", "Together these used 24 vCPU-hours."]}}